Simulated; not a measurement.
{"formula": "NiRu3Sb8", "space_group": "P2/m", "property": "Bader charges", "method": {"name": "r²SCAN, with Bader's analysis of the density", "program": "our DFT code", "known_error": "In our tests on over 100 crystals, our DFT code's and VASP's mean charges of an element differed by 0.01 e in the median, and by about 0.3 e at most, in perchlorates, where our DFT code's match a calculation with all the electrons."}, "notes": ["Sites are numbered by element in the order of the structure's list, and are given only where an element's atoms differ by 0.05 e or more.", "A Bader charge is not an oxidation state: in a salt it's usually smaller, and in an alloy it also counts how the atoms share the space.", "Our own script averages the atoms' charges, and gives any maximum of the density on a bond between two like atoms of a non-metal or metalloid to those atoms.", "Electrons between the atoms, as in an electride, count as an atom's unless the density has a maximum there.", "The values leave out spin–orbit coupling."], "caution": "The crystal's structure or ground state is in some doubt; see the notes after the results.", "structure": {"cell": {"a": 5.875, "b": 3.302, "c": 13.268, "beta": 90.06}, "sites": [["Ni", "1a", 0, 0, 0], ["Ru", "1c", 0, 0, 0.5], ["Ru", "2n", 0.4975, 0.5, 0.2458], ["Sb", "2m", 0.1837, 0, 0.8218], ["Sb", "2m", 0.1875, 0, 0.3199], ["Sb", "2n", 0.3049, 0.5, 0.0674], ["Sb", "2n", 0.3158, 0.5, 0.5719]], "relaxed_in": "r²SCAN", "starting_structure": "a calculated one, made by putting other elements into a structure from the Materials Project or the Crystallography Open Database and relaxing it with the learned potential PET-OMat"}, "values": {"mean_charges_e": {"Ni": -0.2, "Ru": -0.41, "Sb": 0.18}, "charges_of_unlike_sites_e": {"Sb1": 0.15, "Sb2": 0.22, "Sb3": 0.15, "Sb4": 0.19}, "mean_basin_volumes_Å3": {"Ni": 13.8, "Ru": 18.5, "Sb": 23.5}}, "ground_state": {"method": "r²SCAN", "program": "our DFT code", "energy_above_hull_meV_per_atom": 25, "magnetic_order": "ferromagnetic", "kind_of_order_is_decided_in_this_method": false}, "notes_on_the_results": {"notes": ["The remaining notes are on the crystal's structure and ground state.", "The magnetic order is undecided, since the lowest states are too close to rank with confidence. DFT often gives a metal weak moments that the real one lacks, so this one's may not be real."]}, "run_times": {"this_property": ["Our DFT code, r²SCAN single point with Bader charges (12 atoms, 384 k-points, spin-polarised): 88 s on 16 vCPUs (AMD EPYC)."]}}